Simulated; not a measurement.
{"formula": "Nb2AlC", "space_group": "P6_3/mmc", "property": "the optical frequencies, with the atoms that move in each", "method": {"name": "lattice dynamics at Γ, starting from the crystal as relaxed in revTPSS", "program": "VASP 6.6.1", "run_in": "revTPSS", "as_run": ["VASP calculated the vibrations at Γ from displacements in revTPSS, for the relaxed crystal."], "in_general": "The harmonic frequencies at the zone centre of the primitive cell are calculated in the ground state's own method and magnetic order, for a metal or an insulator. They leave out the longitudinal shift, anharmonicity and the rest of the zone, so they can't show that a crystal is stable. Against 15 or more crystals' measurements, r²SCAN's and HSE06's highest frequency was typically 2 or 3% off, more if soft. Our DFT code gives the force constants, or VASP the forces on displaced atoms, from which our own scripts take them. The scripts impose the crystal's symmetry and the acoustic sum rule, and find the modes."}, "notes": ["VASP calculated the vibrations at Γ from displacements in revTPSS, for the relaxed crystal."], "values": {"lowest_optical_vibration_at_Γ_in_cm⁻¹": 85, "highest_vibration_at_Γ_without_the_longitudinal_shift_in_cm⁻¹": 654}, "structure": {"cell": {"a": 3.095, "c": 13.908}, "sites": [["Nb", "4f", "1/3", "2/3", 0.5895], ["Al", "2c", "1/3", "2/3", 0.25], ["C", "2a", 0, 0, 0]], "relaxed_in": "revTPSS", "starting_structure": "a calculated one from the Materials Project"}, "notes_on_the_results": {"notes": ["Optical vibrations at Γ in cm⁻¹, each with the element that has the largest share of its kinetic energy: 85 (×2, 94% Nb), 126 (94% Nb), 149 (×2, 53% Al), 184 (×2, 100% Nb), 187 (×2, 88% Al), 202 (×2, 53% Nb), 218 (79% Nb), 253 (100% Nb), 346 (79% Al), 354 (88% Al), 637 (94% C), 639 (94% C), 653 (×2, 94% C), 654 (×2, 94% C).", "Each element's frequency in cm⁻¹, if one of its atoms moved in every primitive cell, all in step, with the other atoms held, as a root mean square over sites and directions: Nb 194, Al 238 and C 630. That leaves out the forces between an atom and its own copies, the nearest 3.1 Å away, so an atom that moved alone could be far faster. The root mean square of all the frequencies at Γ, with the three acoustic ones as zero, is 364 cm⁻¹."]}, "run_times": {"this_calculation": ["VASP, revTPSS forces in one displaced cell for Γ phonons, 5 runs (8 atoms, 1,024 k-points): 5.7 to 49 min each on 16 vCPUs (AMD EPYC), summing to 85 min."]}}